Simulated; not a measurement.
{"formula": "MoNiAu2", "space_group": "P4mm", "property": "Bader charges", "method": {"name": "r²SCAN, with Bader's analysis of the density", "program": "our DFT code", "known_error": "In our tests on over 100 crystals, our DFT code's and VASP's mean charges of an element differed by 0.01 e in the median, and by about 0.3 e at most, in perchlorates, where our DFT code's match a calculation with all the electrons."}, "notes": ["Sites are numbered by element in the order of the structure's list, and are given only where an element's atoms differ by 0.05 e or more.", "A Bader charge is not an oxidation state: in a salt it's usually smaller, and in an alloy it also counts how the atoms share the space.", "Our own script averages the atoms' charges, and gives any maximum of the density on a bond between two like atoms of a non-metal or metalloid to those atoms.", "Electrons between the atoms, as in an electride, count as an atom's unless the density has a maximum there.", "The values leave out spin–orbit coupling."], "values": {"mean_charges_e": {"Mo": 0.66, "Ni": -0.11, "Au": -0.28}, "charges_of_unlike_sites_e": {"Au1": -0.21, "Au2": -0.34}, "mean_basin_volumes_Å3": {"Mo": 14.0, "Ni": 11.5, "Au": 17.6}}, "structure": {"cell": {"a": 2.766, "c": 7.92}, "sites": [["Mo", "1a", 0, 0, 0], ["Ni", "1b", 0.5, 0.5, 0.2079], ["Au", "1a", 0, 0, 0.4445], ["Au", "1b", 0.5, 0.5, 0.7324]], "relaxed_in": "r²SCAN", "starting_structure": "a calculated one from the Alexandria database"}, "ground_state": {"method": "r²SCAN", "program": "our DFT code", "energy_above_hull_meV_per_atom": 111, "magnetic_order": "none"}, "run_times": {"this_property": ["Our DFT code, r²SCAN single point with Bader charges (4 atoms, 3,468 k-points): 20 s on 4 vCPUs (AMD EPYC)."]}}